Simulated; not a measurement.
{"formula": "Ga2SbSe4", "space_group": "P4/nnc", "property": "relaxed structure and formation energy", "method": {"name": "r²SCAN+rVV10", "program": "dft"}, "notes": ["A learned potential took the relaxation's first steps, and DFT finished it. No distortion of lower symmetry was looked for, except any that an order of spins or orbitals brings, so the crystal may be unstable against one.", "The values with spin–orbit coupling rest on a further run, with no atom moved. All the others leave it out.", "The hull is built from a list of measured and predicted phases of these elements, in the same method. Most of those were relaxed by a learned potential and then loosely by DFT, which in a few left the potential's cell as it was.", "A label such as Ga1 counts that element's sites, in the structure's order.", "Our list of phases has no other structure of this formula, so none was compared.", "The gap in r²SCAN+rVV10 is typically 20 to 30% too narrow, by our tests."], "values": {"formation_energy_eV_per_atom": -0.571, "energy_above_hull_meV_per_atom": 0, "cohesive_energy_eV_per_atom": 3.38, "band_gap_eV": 2.04, "gap_is_direct": true, "least_direct_gap_eV": 2.04, "density_g_per_cm3": 5.21, "volume_Å3_per_atom": 26.29, "magnetic_order": "none", "formation_energy_with_spin_orbit_eV_per_atom": -0.567, "band_gap_with_spin_orbit_eV": 1.97, "least_direct_gap_with_spin_orbit_eV": 1.99, "dimensions_of_bonding": 3, "is_polar": false, "nearest_neighbours_Å": {"Ga–Se": 2.41, "Sb–Se": 2.9}, "neighbours": {"Ga1": "4 Se at 2.41 Å [GaSe₄ tetrahedron, angles 100 to 117°]", "Ga2": "4 Se at 2.43 Å [GaSe₄ tetrahedron, angles 99 to 115°]", "Sb": "4 Se at 2.90 Å and 1 Sb at 3.05 Å [SbSe₄, flat, with angles of 90 and 179°]", "Se": "2 Ga at 2.41 and 2.43 Å (81° apart) and 1 Sb at 2.90 Å"}, "shortest_distances_of_other_pairs_Å": {"Ga–Ga": 3.13}, "lowest_mixture_of_other_formulas": [{"formula": "Ga2Se3", "space_group": "Cc", "share_of_atoms": 0.714, "formation_energy_eV_per_atom": -0.694, "structure_is_from": "the Materials Project"}, {"formula": "Sb2Se3", "space_group": "Pnma", "share_of_atoms": 0.238, "formation_energy_eV_per_atom": -0.289, "structure_is_from": "the Materials Project"}, {"formula": "Sb", "share_of_atoms": 0.048}], "energy_above_that_mixture_meV_per_atom": -6}, "structure": {"origin_choice": 2, "cell": {"a": 7.666, "c": 12.523}, "sites": [["Ga", "4c", 0.25, 0.75, 0.75], ["Ga", "4d", 0.25, 0.75, 0], ["Sb", "4e", 0.25, 0.25, 0.128], ["Se", "16k", 0.0746, 0.585, 0.126]], "relaxed_in": "r²SCAN+rVV10", "before_relaxation": {"source": "a guess, made by putting other elements into another crystal's structure, and relaxing or resizing it with learned potentials", "space_group": "P4/nnc", "origin_choice": 2, "cell": {"a": 7.784, "c": 12.542}, "sites": [["Ga", "4c", 0.25, 0.75, 0.75], ["Ga", "4d", 0.25, 0.75, 0], ["Sb", "4e", 0.25, 0.25, 0.1291], ["Se", "16k", 0.0789, 0.5848, 0.1259]]}}, "notes_on_the_results": {"notes": ["Through its 4 Se, each Ga shares edges with 2 Ga, and corners with 4 Sb. Through its 4 Se, Sb shares corners with 8 Ga.", "The formation energy is relative to α-Ga, rhombohedral Sb and trigonal Se.", "The relaxed crystal is itself among the listed phases, one built by analogy with a form of BiGa₂Se₄.", "No moments survive from a start with parallel spins.", "The band gap is direct, at A."], "on_the_method": {"known_error": "On compounds with a large volume per atom in our tests, it missed measured formation enthalpies by 0.06 eV per atom and volumes by 1.7% on average. Its competing phases and elements may have used any of our builds. Put on one zero, their energies agreed within 0.13 meV per atom in nine of ten, but about one magnetic run in fifty ended in another state."}}, "run_times": {"relaxation_and_ground_state": ["The learned potential PET-MAD, first guess at the structure, which DFT may not use (28 atoms): 15 s on 4 vCPUs (AMD EPYC).", "r²SCAN+rVV10 single point, 2 runs (28 atoms): 12 s (75 k-points) and 13 s (18 k-points, spin-polarised) on 16 vCPUs (AMD EPYC).", "r²SCAN+rVV10 single point (28 atoms, 8 k-points): 13 s on 4 vCPUs (AMD EPYC).", "r²SCAN+rVV10 relaxation (28 atoms, 18 k-points, 6 steps): 15 s on 16 vCPUs (AMD EPYC).", "r²SCAN+rVV10 single point with band energies (28 atoms, 18 k-points, bands at 24 k-points): 18 s on 16 vCPUs (AMD EPYC).", "r²SCAN+rVV10 single point with band energies (28 atoms, 18 k-points, bands at 3 k-points): 25 s on 4 vCPUs (AMD EPYC).", "r²SCAN+rVV10+SOC single point with band energies (28 atoms, 8 k-points, bands at 10 k-points): 33 s on 16 vCPUs (AMD EPYC).", "Together these used 28 vCPU-minutes."]}}